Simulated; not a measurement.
{"fragment": "RhCl", "formula": "RhCl", "covered_by": "Cl*, 6 in the cell, or 3.8 a nm²", "face": "MnP-type RhSi(011)", "about": "Part of a network of reactions for the thermal atomic layer deposition of RhSi on itself. The slab was cut from the crystal at rev-vdW-DF2's lattice (a = 5.570, b = 3.107, c = 6.393 Å), and is 7.0 Å thick, with its lowest 50% of atoms held and Si outermost. In rev-vdW-DF2 it had the lowest surface energy of 38 endings of 9 low-index faces that aren't polar, each in its smallest cell, at chemical potentials midway between those of the film's equilibria with its two neighbouring solids. In rev-vdW-DF2's tests of this slab with Cl, CO and an adatom, a finer k-mesh than the energies' moved an energy of adsorption by up to 0.02 eV (1.2%), and more held layers by 0.05 eV (3.8%), where the percentages are of those energies' mean size. The film is taken to be this form of the crystal, though it may grow in another, or be amorphous.", "method": "Plane-wave PAW DFT in our DFT code. rev-vdW-DF2 made the structures and vibrations, from starts that learned potentials proposed, and r²SCAN+rVV10, optB88-vdW and RPBE are single points on those structures. optB88-vdW is close kin to rev-vdW-DF2, so their agreement shows little. RPBE has no dispersion, so it binds large fragments too weakly, to the slab and to each other. A star marks what is adsorbed. Energies are electronic, with no zero-point energy unless they say so. PET-MAD ran with D3 dispersion. The slab is Rh48Si48, with its lowest 48 atoms held, in a cell of 1.58 nm² by 25 Å, with a dipole correction. Its k-mesh is 2×2 shifted for structures and 2×2 shifted for energies, which are extrapolated from a Gaussian smearing of 0.2 eV. Each energy had a search for lower electronic states. rev-vdW-DF2's also tested for a magnet, and the other methods have spin only where it found one. In a bond or a structure the slab's atoms are marked (s) and the layer's (l), and z is from the slab's highest atom under the layer alone. Atoms count as bonded within 1.22 times the sum of their covalent radii plus 0.1 Å, and hollows of different stacking aren't told apart. Wavenumbers are with the slab held still, so by the reduced mass the stretch of a bond to one of its atoms is too low, by up to about half where that atom is much the lighter. The layer is held still too, so the stretch of a heavy atom's bond to one of its light atoms can be several times too low. The layer's copies are spectators, and whatever the equation names is added to them. Every structure has that same count, which stay whole on the slab but are arranged anew, and its energy is taken against the layer alone, as its own search arranged it, which needn't be the lowest way. What is added can squeeze the spectators into the rest of a small cell, which can cost more than on a wide face at this coverage. Only a metal atom that is added, bare or in a complex, may bond to spectators, and not if one of its ligands is their like. Any other bond to one counts as another species, and so as another step. Whether such a layer would form, or last at a process's temperature, isn't tested here.", "the_layer_alone_in_rev-vdW-DF2": {"copies_by_their_bonds": {"Cl to 1 Si": 6}}, "known_errors": ["Against 9 binding energies of H, O and small molecules on Ru, Rh and Ir, derived from measurements, the mean absolute error was 0.33 eV (29% of the mean size) in rev-vdW-DF2, 0.49 (43%) in r²SCAN+rVV10, 0.33 (29%) in optB88-vdW and 0.29 (25%) in RPBE. In rev-vdW-DF2, all of them were too strong. RPBE's error is mostly that of NH₃ and two alkanes, which it binds too weakly or not at all. In rev-vdW-DF2, 7 differences between them of over 0.2 eV (0.61 on average) were 25% off, and 100% had the right sign. So rev-vdW-DF2 missed our pass mark (0.2 eV and 25%, with differences under 50% off and 85% right in sign). Trends between faces are barely tested. No measured case had a halogen, a precursor or a large ligand, or was on Mo or a compound.", "In all 26 whole reactions that were checked against tabulated enthalpies (of metal halides, carbonyls and RuO₄), all four methods put the way from the gaseous precursor to the film too far uphill, by a mean 1.6 to 1.9 eV a molecule (47% to 57% of the mean size). Their spread doesn't show this error, and how it's shared among the steps is unknown.", "That check is of clean faces. Among spectators only two values were checked, water's binding among O on Ru and CO's barrier to burning among O on Rh (with 0.44 of a layer, against the measured 0.5), and the mean absolute error was 0.18 eV (20% of the mean size) in rev-vdW-DF2, 0.33 (37%) in r²SCAN+rVV10, 0.18 (21%) in optB88-vdW and 0.27 (30%) in RPBE. These are too few for a pass.", "A lower arrangement may exist. A fragment that is no step's reactant has seldom had such a start.", "Of 161 random states and tops on covered faces, a search twice as long from another seed found one lower by over 0.1 eV for 29 (18%), by 1.12 eV at most, and only a higher one for 25. It found one for 1 of the 2 that had none.", "In 14 random cases with no spin in the narrower cells, VASP's r²SCAN+rVV10 gave the saddles' heights over their two ends within 0.008 eV of this program's on average (1.0% of their mean size), and 0.04 eV at worst."], "search": "The learned potential PET-MAD relaxed 64 starts, and then 32 changes to the lowest. Some were set aside, as it bonded to a spectator (17 starts); it broke up (1 start). Another learned potential relaxed the lowest again. DFT relaxed 5 of the proposed structures.", "reaction": "Rh(solid) + HCl(g) → RhCl* + 0.5 H2(g)", "its_energy_eV": {"covered": {"rev-vdW-DF2": -0.72, "r²SCAN+rVV10": -0.8, "optB88-vdW": -0.83, "RPBE": -0.34, "range": "0.49 eV, 73% of their mean size (0.11 eV without RPBE)", "signs": "agree"}, "clean": {"rev-vdW-DF2": -0.7, "r²SCAN+rVV10": -0.77, "optB88-vdW": -0.81, "RPBE": -0.44}}, "rise_from_the_clean_face_eV": {"rev-vdW-DF2": -0.02, "r²SCAN+rVV10": -0.03, "optB88-vdW": -0.02, "RPBE": 0.1, "range": "0.13 eV, of values near zero (0.01 eV without RPBE)", "signs": "too near zero to tell"}, "in_rev-vdW-DF2": {"bonded": "Rh to 4 Rh and 2 Si; Cl to 1 Rh", "bonded_on_the_clean_face": "Rh to 4 Rh and 2 Si", "bonds_to_the_slab_Å": {"Rh1–Si(s)": [2.21, 2.33], "Rh1–Rh(s)": [2.67, 2.77, 2.85, 2.97], "Cl2–Rh(s)": [2.74]}, "own_bonds_Å": {"Rh1–Cl2": 2.29}, "bader_charge_e": -0.87, "bader_charges_e": {"Rh1": -0.45, "Cl2": -0.42}, "work_function_eV": {"the_layer_alone": 5.83, "with_it": 5.9}, "wavenumbers_cm-1": "72 91 129 168 186 327", "to_the_nearest_spectators_Å": ["Cl2–Cl(l) 3.66", "Cl2–Cl(l) 4.34", "Rh1–Cl(l) 4.63"], "structure_Å": "Rh1 0.00 0.00 0.63; Cl2 0.05 1.88 1.93; Si(s) -0.18 0.15 -1.69; Rh(s) -2.47 -0.17 -1.02; Rh(s) 1.93 1.24 -1.07; Rh(s) -0.77 2.34 -0.64; Rh(s) -0.44 -2.20 -0.82; Si(s) 1.79 -1.15 0.01; Cl(l) -3.59 2.27 2.04; Cl(l) 4.36 1.44 2.06; Cl(l) -4.12 -1.56 2.07"}, "doubts": ["Some of these results are doubtful; see the notes after them."], "notes_on_the_results": {"doubts": ["In rev-vdW-DF2 1 of 5 starts of RhCl* on the clean face didn't stay as they were. The lowest of those became Rh* + Cl*, 0.04 eV below the given state, which may be short-lived."]}, "run_times": ["a search for a fragment's layers with the learned potential PET-MAD (116 atoms): 2,883 s on 16 vCPUs (AMD EPYC).", "anneals by molecular dynamics, and relaxations with a learned potential, and not DFT (102 atoms): 100 s on one shared H100.", "relaxations with a learned potential, and not DFT, 2 runs (102 to 104 atoms): 1 s each on one shared H100.", "rev-vdW-DF2 relaxation of a slab in our DFT code, 9 runs (102 to 104 atoms): 67 to 633 s each on 16 vCPUs (AMD EPYC, Intel Xeon).", "rev-vdW-DF2 single point on a slab in our DFT code, with a search for lower electronic states, 4 runs (102 to 104 atoms): 42 to 1,069 s each on 16 vCPUs (AMD EPYC, Intel Xeon).", "a search for a fragment's poses with the learned potential PET-MAD (98 atoms): 185 s on 16 vCPUs (AMD EPYC).", "a search for a fragment's poses among spectators with the learned potential PET-MAD (104 atoms): 336 s on 16 vCPUs (AMD EPYC).", "r²SCAN+rVV10 single point on a slab in our DFT code, with a search for lower electronic states, 2 runs (102 to 104 atoms): 242 to 259 s each on 16 vCPUs (AMD EPYC, Intel Xeon).", "optB88-vdW single point on a slab in our DFT code, with a search for lower electronic states, 2 runs (102 to 104 atoms): 34 to 65 s each on 16 vCPUs (AMD EPYC, Intel Xeon).", "RPBE single point on a slab in our DFT code, with a search for lower electronic states, 2 runs (102 to 104 atoms): 37 to 86 s each on 16 vCPUs (Intel Xeon).", "rev-vdW-DF2 force constants of an adsorbate by finite differences in our DFT code (104 atoms): 255 s on 16 vCPUs (AMD EPYC)."]}